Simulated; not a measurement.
{"formula": "BAs", "space_group": "F-43m", "property": "relaxed structure and ground state", "method": {"name": "r²SCAN+rVV10", "program": "dft", "in_general": "The crystal is relaxed with density functional theory in a plane-wave PAW code, using r²SCAN+rVV10, with spin. That is r²SCAN, a meta-GGA functional, with the nonlocal rVV10 term for dispersion forces. DFT starts from a learned potential's guess (PET-MAD or PET-OMat) where that lies near the starting structure, and from the starting structure too where the guess goes far. A few collinear magnetic orders are tried wherever a moment survives, and the relaxation keeps the starting symmetry unless such an order lowers it. All this is at 0 K, for perfectly ordered crystals, without zero-point energy, spin–orbit coupling or a Hubbard U."}, "values": {"volume_Å3_per_atom": 13.61, "density_g_per_cm3": 5.23, "formation_energy_eV_per_atom": -0.116, "cohesive_energy_eV_per_atom": 4.8, "band_gap_eV": 1.33, "least_direct_gap_eV": 3.43, "magnetic_order": "none"}, "structure": {"cell": {"a": 4.775}, "sites": [["B", "4a", 0, 0, 0], ["As", "4c", 0.25, 0.25, 0.25]], "relaxed_in": "r²SCAN+rVV10", "starting_structure": "a measured one from the Crystallography Open Database", "before_relaxation": {"space_group": "F-43m", "cell": {"a": 4.777}, "sites": [["B", "4a", 0, 0, 0], ["As", "4c", 0.25, 0.25, 0.25]]}}, "measured": ["Measured at an unlisted temperature: a = 4.777 Å (Wyckoff, Crystal Structures, volume 1, 1963; COD 9008833). The relaxed volume is 0.1% smaller."], "notes_on_the_results": {"notes": ["Relaxed BAs: space group F-43m, 2 atoms in the primitive cell, 13.61 Å³ per atom, 5.23 g/cm³", "Neighbours: B has 4 As at 2.07 Å. As has 4 B at 2.07 Å.", "Formation energy: −0.116 eV per atom, from α-rhombohedral B (space group R-3m) and grey As (space group R-3m).", "Magnetism: no moments survive from a start with parallel spins.", "Band gap (r²SCAN+rVV10): 1.33 eV, indirect, from Γ to a point near k = (0.78, 0, 0). The least direct gap is 3.43 eV, at Γ. Here k is in the reciprocal axes of the conventional cell."]}, "run_times": {"this_calculation": ["r²SCAN+rVV10 single point, 2 runs (2 atoms): 2 s (11×11×11 k-mesh) and 3 s (7×7×7 k-mesh, spin-polarised) on 4 vCPUs (Intel Xeon).", "r²SCAN+rVV10 relaxation (2 atoms, 7×7×7 k-mesh, 4 steps): 4 s on 4 vCPUs (Intel Xeon).", "r²SCAN+rVV10 single point with band energies, 2 runs (2 atoms, 7×7×7 k-mesh): 1 s (bands at 8 k-points) and 4 s (bands at 73 k-points) on 4 vCPUs (Intel Xeon).", "Together these used 56 vCPU-seconds."]}}